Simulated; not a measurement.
{"formula": "K3PtO2", "space_group": "Pnnm", "property": "Bader charges", "method": {"name": "r²SCAN, with Bader's analysis of the density", "program": "our DFT code", "known_error": "In our tests on over 100 crystals, our DFT code's and VASP's mean charges of an element differed by 0.01 e in the median, and by about 0.3 e at most, in perchlorates, where our DFT code's match a calculation with all the electrons."}, "notes": ["A Bader charge is not an oxidation state: in a salt it's usually smaller, and in an alloy it also counts how the atoms share the space.", "Our own script averages the atoms' charges, and gives any maximum of the density on a bond between two like atoms of a non-metal or metalloid to those atoms.", "The values leave out spin–orbit coupling.", "The remaining notes are on the crystal's structure and ground state.", "The magnetic orders were compared without spin–orbit coupling, which is strong on Pt, and can change which is lowest.", "r²SCAN can choose the wrong magnetic order, or give one to a crystal that really has none."], "caution": "The crystal's structure or ground state is in some doubt; see the notes after the results.", "structure": {"cell": {"a": 5.761, "b": 10.623, "c": 4.342}, "sites": [["K", "2a", 0, 0, 0], ["K", "4g", 0.3977, 0.2295, 0], ["Pt", "2c", 0, 0.5, 0], ["O", "4g", 0.2588, 0.6169, 0]], "relaxed_in": "r²SCAN", "starting_structure": "a calculated one from the Open Quantum Materials Database"}, "values": {"mean_charges_e": {"K": 0.8, "Pt": -0.04, "O": -1.18}, "mean_basin_volumes_Å3": {"K": 21.2, "Pt": 34.6, "O": 17.3}}, "ground_state": {"method": "r²SCAN", "program": "our DFT code", "energy_above_hull_meV_per_atom": 16, "magnetic_order": "antiferromagnetic", "kind_of_order_is_decided_in_this_method": false}, "notes_on_the_results": {"notes": ["The remaining notes are on the crystal's structure and ground state.", "The crystal lies 16 meV per atom above another structure of this formula, one built by analogy in space group P4_12_12.", "The magnetic order is undecided, since the lowest states are too close to rank with confidence.", "The gap depends on the order: in r²SCAN and on the same k-points, another state, with a net moment of 1.0 μB per formula unit, has a gap that is 0.12 eV narrower.", "Without a U, the gap in r²SCAN of a compound with moments on an open d shell can be several times too narrow."]}, "run_times": {"this_property": ["Our DFT code, r²SCAN single point with Bader charges (24 atoms, 90 k-points, spin-polarised): 47 s on 16 vCPUs (Intel Xeon)."]}}